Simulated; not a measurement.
{"formula": "HfZr2Mn9", "space_group": "P3m1", "property": "Bader charges", "method": {"name": "r²SCAN, with Bader's analysis of the density", "program": "our DFT code", "known_error": "In our tests on over 100 crystals, our DFT code's and VASP's mean charges of an element differed by 0.01 e in the median, and by about 0.3 e at most, in perchlorates, where our DFT code's match a calculation with all the electrons."}, "notes": ["Sites are numbered by element in the order of the structure's list, and are given only where an element's atoms differ by 0.05 e or more.", "A range is over the atoms of one site, which the magnetic order or its distortion makes unlike.", "A Bader charge is not an oxidation state: in a salt it's usually smaller, and in an alloy it also counts how the atoms share the space.", "Our own script averages the atoms' charges, and gives any maximum of the density on a bond between two like atoms of a non-metal or metalloid to those atoms.", "Electrons between the atoms, as in an electride, count as an atom's unless the density has a maximum there.", "The values leave out spin–orbit coupling.", "The remaining notes are on the crystal's structure and ground state.", "A non-collinear magnetic order, of which none was calculated, may be lower.", "r²SCAN can give a metal moments that are too large, or that the real one lacks, and can choose the wrong order.", "r²SCAN's large moments on Mn made several metals' volumes over 5% too large in our tests."], "caution": "The crystal's structure or ground state is in some doubt; see the notes after the results.", "values": {"mean_charges_e": {"Hf": 1.15, "Zr": 1.23, "Mn": -0.4}, "charges_of_unlike_sites_e": {"Mn1": 0.13, "Mn2": -0.53, "Mn3": -0.4, "Mn4": -0.43, "Mn5": {"from": -0.53, "to": -0.46}}, "mean_basin_volumes_Å3": {"Hf": 16.2, "Zr": 15.5, "Mn": 16.0}}, "structure": {"cell": {"a": 5.177, "c": 8.244}, "sites": [["Hf", "1a", 0, 0, 0], ["Zr", "1b", "1/3", "2/3", 0.1463], ["Zr", "1b", "1/3", "2/3", 0.5115], ["Mn", "1a", 0, 0, 0.6379], ["Mn", "1c", "2/3", "1/3", 0.0752], ["Mn", "1c", "2/3", "1/3", 0.5767], ["Mn", "3d", 0.4953, 0.5047, 0.8243], ["Mn", "3d", 0.8378, 0.1622, 0.3246]], "relaxed_in": "r²SCAN", "starting_structure": "a calculated one, made by putting other elements into a structure from the Materials Project or the Crystallography Open Database and relaxing it with the learned potential PET-OMat"}, "ground_state": {"method": "r²SCAN", "program": "our DFT code", "energy_above_hull_meV_per_atom": 36, "magnetic_order": "antiferromagnetic"}, "notes_on_the_results": {"notes": ["The remaining notes are on the crystal's structure and ground state.", "In its magnetic order, a distortion strains the crystal by up to 1.1% and shifts atoms by up to 0.07 Å, which is averaged out in the structure that is given."]}, "run_times": {"this_property": ["Our DFT code, r²SCAN single point with Bader charges (24 atoms, 224 k-points, spin-polarised): 3.4 min on 16 vCPUs (AMD EPYC)."]}}